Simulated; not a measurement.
{"formula": "C9H10AgNO3", "space_group": "P2_1", "property": "orbital make-up of the electronic states", "method": {"name": "r²SCAN+rVV10, with Löwdin's projections of the states", "program": "our DFT code", "known_error": "In our tests on 61 crystals, our DFT code and VASP agreed within 0.05 eV on a centre and 1 point on a share nine times in ten, but another choice of orbitals often changes a share by 10 to 60% of itself, and typically moves a centre by 0.1 eV, or by 0.3 for an early metal's d and 0.7 for a metal's p."}, "notes": ["Our DFT code projects the states on free atoms' orbitals, made orthogonal by Löwdin's method, and our own script averages over energy, so counts and shares are approximate.", "A shell's centre is the mean energy of the middle 80% of its filled states, over all its element's atoms, and its marks are the means around their 10% and 90% points. Its count includes its share of the bonds, so a formally empty shell has one too.", "Energies are from the valence-band top, and states are counted down to −12 eV. A shell may have gaps between its marks, so its centre is a mean and needn't be a level. Weight in a distant band can pull a mark far out, and the centre too.", "The shares of the highest filled and the lowest empty state are means over any states that are degenerate with them. Those within 0.3 eV can differ, since a flatter band nearby can outweigh that state.", "The rest of the states lies in shells that aren't named, such as most elements' outer s, or in no orbital, as between the atoms. Most metals' empty p shells aren't projected on, so their neighbours' counts and shares take in part of that weight.", "The remaining notes are on the crystal's structure and ground state.", "r²SCAN+rVV10 puts Cu's and Ag's filled d levels too high, so such a compound's gap is typically 0.6 to 1.1 eV too narrow, and can close."], "caution": "Some of these results are doubtful; see the notes after them.", "structure": {"cell": {"a": 7.269, "b": 7.122, "c": 8.883, "beta": 100.73}, "sites": [["Ag", "2a", 0.0484, 0.0006, 0.1224], ["C", "2a", 0.0482, 0.8106, 0.4047], ["C", "2a", 0.0808, 0.4837, 0.2415], ["C", "2a", 0.0921, 0.0711, 0.7686], ["C", "2a", 0.1122, 0.2359, 0.6883], ["C", "2a", 0.2219, 0.7235, 0.4176], ["C", "2a", 0.2392, 0.5596, 0.335], ["C", "2a", 0.3004, 0.3284, 0.7041], ["C", "2a", 0.3576, 0.4417, 0.8531], ["C", "2a", 0.4419, 0.0088, 0.1398], ["O", "2a", 0.3151, 0.8871, 0.0954], ["O", "2a", 0.41, 0.4791, 0.3503], ["O", "2a", 0.4108, 0.1722, 0.1786], ["N", "2a", 0.2272, 0.5984, 0.8589], ["H", "2a", 0.0367, 0.9379, 0.4696], ["H", "2a", 0.0948, 0.3544, 0.1793], ["H", "2a", 0.2146, 0.01, 0.8406], ["H", "2a", 0.2233, 0.6793, 0.7637], ["H", "2a", 0.2772, 0.6843, 0.95], ["H", "2a", 0.303, 0.4231, 0.6077], ["H", "2a", 0.3456, 0.7841, 0.4882], ["H", "2a", 0.3552, 0.3509, 0.952], ["H", "2a", 0.4077, 0.2218, 0.7016], ["H", "2a", 0.4047, 0.3649, 0.2876]], "relaxed_in": "r²SCAN+rVV10", "starting_structure": "a measured one from the Crystallography Open Database"}, "values": {"filled_shells": {"Ag 4d": {"electrons_per_atom": 9.8, "centre_eV": -2.45, "lower_mark_eV": -3.8, "upper_mark_eV": -1.2}, "C 2p": {"electrons_per_atom": 2.7, "centre_eV": -5.44, "lower_mark_eV": -9.9, "upper_mark_eV": -1.6}, "O 2p": {"electrons_per_atom": 4.7, "centre_eV": -4.43, "lower_mark_eV": -8.6, "upper_mark_eV": -1.5}, "N 2p": {"electrons_per_atom": 4.1, "centre_eV": -6.12, "lower_mark_eV": -9.0, "upper_mark_eV": -2.0}, "H 1s": {"electrons_per_atom": 0.6, "centre_eV": -6.42, "lower_mark_eV": -10.5, "upper_mark_eV": -3.4}}, "shares_within_0.3_eV_of_the_valence_band_top_percent": {"C 2p": 36, "Ag 4d": 29, "O 2p": 17, "N 2p": 9, "H 1s": 1, "the rest": 8}, "shares_within_0.3_eV_of_the_conduction_band_bottom_percent": {"C 2p": 82, "H 1s": 2, "O 2p": 2, "Ag 4d": 1, "the rest": 13}, "shares_of_the_highest_filled_state_percent": {"Ag 4d": 31, "C 2p": 30, "O 2p": 16, "N 2p": 12, "the rest": 10}, "shares_of_the_lowest_empty_state_percent": {"C 2p": 82, "H 1s": 4, "O 2p": 2, "N 2p": 1, "the rest": 11}}, "ground_state": {"method": "r²SCAN+rVV10", "program": "our DFT code", "energy_above_hull_meV_per_atom": 184, "magnetic_order": "none"}, "notes_on_the_results": {"notes": ["What a shell has below the lowest energy that is counted, as in the 2s bands of N, O and F, is left out, so its count can be short. That limit may run through a band here, so the marks and centres of H 1s may depend on it."]}, "run_times": {"this_property": ["Our DFT code, r²SCAN+rVV10 single point with density of states (48 atoms, 48 k-points, 448-point k-mesh for the density of states): 2.8 min on 16 vCPUs (AMD EPYC)."]}}